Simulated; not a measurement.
{"formula": "NpI2Br", "space_group": "C2/m", "property": "band gap", "method": {"name": "HSE06, without phonons or spin–orbit coupling", "program": "dft", "known_error": "We have no test on such magnets, and in our tests on four magnetic dioxides of actinides HSE06 missed the measured gap by 0.3 eV on average."}, "notes": ["The least direct gap is taken within one spin.", "Spin–orbit coupling, which is left out, splits a partly filled f shell, and may change this gap markedly.", "Coordinates of k are in the reciprocal axes of the conventional cell.", "The remaining notes are on the crystal's structure and ground state.", "A partly filled 5f shell has several states in r²SCAN, and a calculation can end in one that is up to 0.1 eV per atom above the lowest, with another gap and another ranking of the magnetic orders.", "The ground state's moments on neptunium are the spins alone, without the orbital moments that spin–orbit coupling brings. The real moments on neptunium, and their order, may be quite different, or they may vanish.", "r²SCAN puts the filled 5f levels of neptunium too high and the empty ones too low, so the real gap may be much wider than r²SCAN's, as it was by 1.5 to 2 eV in our tests of three dioxides.", "r²SCAN+rVV10 can choose the wrong magnetic order, or give one to a crystal that really has none."], "caution": "The crystal's structure or ground state is in some doubt; see the notes after the results.", "structure": {"cell": {"a": 7.254, "b": 12.9, "c": 4.515, "beta": 127.38}, "sites": [["Np", "2a", 0, 0, 0], ["I", "4h", 0, 0.1664, 0.5], ["Br", "2d", 0, 0.5, 0.5]], "relaxed_in": "r²SCAN+rVV10", "starting_structure": "a calculated one from the Alexandria database"}, "values": {"band_gap_eV": 2.39, "gap_type": "indirect", "valence_top_at": "Γ", "conduction_bottom_at": "zone-boundary point k = (0, 1, 0)", "least_direct_gap_eV": 2.63, "least_direct_gap_at": "zone-boundary point k = (0, 1, 0)", "band_gap_with_spin_orbit_eV": null}, "ground_state": {"method": "r²SCAN+rVV10", "program": "dft", "energy_above_hull_meV_per_atom": 82, "band_gap_eV": 1.46, "band_gap_with_spin_orbit_eV": 1.2, "magnetic_order": "ferromagnetic", "kind_of_order_is_decided_in_this_method": false}, "notes_on_the_results": {"notes": ["Both edges belong to the majority spin.", "HSE06 with spin–orbit coupling isn't set up here for magnets. The change that the coupling makes in r²SCAN+rVV10 would leave a gap of 2.14 eV, but what it does to this partly filled shell there needn't hold in HSE06.", "The remaining notes are on the crystal's structure and ground state.", "The crystal's relaxation began in space group P-1 with 4 atoms in the primitive cell, and ended within 0.03 Å of the higher symmetry of space group C2/m.", "The magnetic order is undecided, since the lowest states are too close to rank with confidence.", "The gap depends on the order: in r²SCAN+rVV10 and on the same k-points, another state, with opposed spins and no net moment, has a gap that is 0.11 eV wider."]}, "run_times": {"this_property": ["HSE06 single point with band energies, 2 runs (4 atoms, 48 k-points, bands at 6 k-points, spin-polarised): 5.2 to 6.4 min each on 16 vCPUs (Intel Xeon).", "PBEsol+U single point, 3 runs (4 atoms, 16 k-points, spin-polarised): 10 to 55 s each on 4 vCPUs (Intel Xeon), summing to 95 s.", "PBEsol+U search for the lowest filling of the orbitals (4 atoms, 16 k-points, spin-polarised, light settings): 3.3 min on 4 vCPUs (Intel Xeon).", "Together these used 3.4 vCPU-hours."]}}